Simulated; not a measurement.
{"formula": "Mg9Si5", "space_group": "R-3c", "property": "refractive index and optical absorption", "method": {"name": "r²SCAN by independent particles, moved to HSE06's gap, without excitons, local fields, phonons or spin–orbit coupling", "program": "dft", "known_error": "In our tests on 54 crystals with direct gaps over 1.2 eV, it missed the refractive index measured below the gap by 3% on average, while Abbe numbers were about a quarter too high, and absorption near the edge was often only half the measured."}, "notes": ["Coordinates of k are in the reciprocal axes of the conventional cell."], "caution": "The crystal's structure or ground state is in some doubt; see the notes after the results.", "values": {"refractive_index_at_long_wavelengths": 4.83, "electronic_permittivity": 23.4, "refractive_index_at_589_nm": 5.75, "refractive_index_at_589_nm_by_polarisation": {"across c": 5.36, "along c": 6.47}, "birefringence_at_long_wavelengths": 0.01, "birefringence_at_589_nm": 1.111, "abbe_number": null, "onset_of_direct_absorption_at_1_per_μm_eV": 1.02, "onset_above_band_gap_eV": 0.57, "onset_of_direct_absorption_at_10_per_μm_eV": 1.27, "direct_absorption_at_589_nm_per_μm": 58, "efficiency_of_an_ideal_solar_cell_0.5_μm_thick_by_direct_absorption_percent": 9.2}, "structure": {"cell": {"a": 7.145, "c": 36.823}, "sites": [["Mg", "18e", 0.3991, 0, 0.25], ["Mg", "36f", 0.0115, 0.2611, 0.6944], ["Si", "6a", 0, 0, 0.25], ["Si", "12c", 0, 0, 0.0333], ["Si", "12c", 0, 0, 0.1368]], "relaxed_in": "r²SCAN", "starting_structure": "a calculated one from the Open Quantum Materials Database"}, "ground_state": {"method": "r²SCAN", "program": "dft", "energy_above_hull_meV_per_atom": 68, "magnetic_order": "none"}, "notes_on_the_results": {"notes": ["Every transition is moved up by 0.14 eV, which makes the least direct gap 0.62 eV, as in HSE06. The band gap in HSE06 is 0.46 eV, and without phonons nothing is absorbed between the two.", "The transition across r²SCAN's least direct gap, at a point near k = (0, 0.46, 1.18), is weak: its Kane energy 2|p|²/m is 0.10 eV, as a mean over polarisations (0.15 across c and 0.00 along c). The first transition at that point whose mean Kane energy is 1 eV or more lies 0.71 eV higher.", "Direct absorption that is under 1 per μm, but can still matter in a thick piece, begins at the least direct gap of 0.62 eV.", "Some polarisation reaches 1 per μm at 1.01 eV, and at 1.13 eV all of them do, a spread of 0.13 eV. By axis, it is first reached at 1.01 eV across c and 1.13 eV along c.", "Up to 8 eV, the mean ε₂, smoothed by 0.1 eV, has a peak of 41 at 2.6 eV.", "Light of 589 nm lies above the direct gap, so the index there is the real part of a complex one, which we haven't tested and which can change fast with the wavelength. The mean index doesn't rise from 656 nm to 486, where it is 6.02 and 5.13, so it has no Abbe number.", "Sunlight (AM1.5G) offers 66.8 mA/cm² above the band gap of 0.46 eV, of which a film 500 nm thick on a mirror, with no reflection at its front, absorbs 50.7 by direct transitions. With only the radiative loss of a perfect absorber with that gap, a film's efficiency would be 9.2%.", "The onsets share the error of HSE06's gap. In our tests on 27 semiconductors to which it gave under 1 eV, HSE06 missed the measured gap by 0.2 eV on average.", "The remaining notes are on the crystal's structure and ground state.", "In r²SCAN, a gap as narrow as this crystal's is often half the real one, or less."]}, "run_times": {"this_property": ["HSE06 single point with band energies (28 atoms, 32 k-points, bands at 3 k-points): 56 s on 16 vCPUs (AMD EPYC).", "r²SCAN single point with independent-particle optics (28 atoms, 64 k-points, 215 bands, k·p interpolation between the k-points): 2.2 min on 4 vCPUs (AMD EPYC).", "r²SCAN single point with independent-particle optics (28 atoms, 64 k-points, 1 k-point for the optics, 34 empty bands): 27 s on 4 vCPUs (AMD EPYC).", "Together these used 25 vCPU-minutes."]}}